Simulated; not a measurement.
{"formula": "NaScGe2O6", "space_group": "C2/c", "property": "electronic permittivity and Born charges", "method": {"name": "HSE06 perturbation theory, with the ions held, on the structure from r²SCAN", "program": "dft", "known_error": "In our tests of HSE06 on 19 crystals without moments, the electronic permittivity was typically 2% from the measured one, and at worst 35% too low."}, "notes": ["The indices and the reflectance, at normal incidence, hold well below the gap and above the vibrations, and the polarisability is by Clausius and Mossotti's relation. A single permittivity is a mean over directions, and the single index and the reflectance follow from the mean electronic permittivity. The principal indices are listed lowest first, and the birefringence is their spread.", "Tensors have x along a and y in the plane of a and b, and a Born tensor is that of the atom at its site's listed position, with a row for each direction of the field. An element's sites are numbered in the structure's order.", "The structure's stability wasn't tested in HSE06.", "The remaining notes are on the crystal's structure and ground state.", "The gap in r²SCAN is typically 20 to 30% too narrow, by our tests."], "structure": {"cell": {"a": 10.213, "b": 9.132, "c": 5.583, "beta": 107.47}, "sites": [["Na", "4e", 0, 0.1977, 0.25], ["Sc", "4e", 0, 0.599, 0.25], ["Ge", "8f", 0.2107, 0.0917, 0.7586], ["O", "8f", 0.1104, 0.4185, 0.1379], ["O", "8f", 0.1397, 0.0088, 0.9773], ["O", "8f", 0.1408, 0.2635, 0.6882]], "relaxed_in": "r²SCAN", "starting_structure": "a measured one from the Crystallography Open Database"}, "values": {"electronic_permittivity": 3.1, "refractive_index": 1.76, "principal_refractive_indices": [1.75, 1.761, 1.775], "birefringence": 0.026, "reflectance_below_the_gap": 0.076, "electronic_polarisability_Å3_per_formula_unit": 12.2, "electronic_permittivity_tensor": [[3.14, 0, 0.03], [0, 3.1, 0], [0.03, 0, 3.07]], "born_charges_e": [{"site": "Na", "mean": 1.14, "tensor": [[1.13, 0, 0], [0, 1.13, 0], [0.03, 0, 1.15]]}, {"site": "Sc", "mean": 3.81, "tensor": [[4.12, 0, 0.04], [0, 3.8, 0], [0.02, 0, 3.51]]}, {"site": "Ge", "mean": 3.45, "tensor": [[3.27, -0.58, -0.02], [-0.13, 3.44, -0.07], [0, 0, 3.64]]}, {"site": "O1", "mean": -2.06, "tensor": [[-2.34, 0.47, -0.38], [0.34, -1.7, -0.32], [-0.29, -0.19, -2.15]]}, {"site": "O2", "mean": -1.86, "tensor": [[-1.48, -0.28, 0.33], [-0.22, -1.67, 0.7], [0.29, 0.77, -2.43]]}, {"site": "O3", "mean": -2.0, "tensor": [[-2.07, 0.96, 0.05], [0.95, -2.54, 0], [-0.02, 0.06, -1.39]]}]}, "ground_state": {"method": "r²SCAN", "program": "dft", "energy_above_hull_meV_per_atom": 0, "magnetic_order": "none"}, "run_times": {"this_property": ["HSE06 single point (20 atoms, 12 k-points): 7 s on 16 vCPUs (AMD EPYC).", "HSE06 DFPT permittivity and Born charges with their ground state (20 atoms, 12 k-points, further k-points of its own for the field's response): 2.1 min on 16 vCPUs (Intel Xeon).", "Together these used 35 vCPU-minutes."]}}